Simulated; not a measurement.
{"formula": "Na2HgIn3", "space_group": "Pmm2", "property": "relaxed structure and formation energy", "method": {"name": "r²SCAN", "program": "our DFT code", "known_error": "On alloys and other crystals with few anions or none in our tests, it missed measured formation enthalpies by 0.05 eV per atom and volumes by 1.5% on average. Its competing phases and elements may have used any of our builds. Put on one zero, their energies agreed within 0.13 meV per atom in nine of ten, but about one magnetic run in fifty ended in another state."}, "notes": ["A learned potential took the relaxation's first steps, and DFT finished it. No distortion of lower symmetry was looked for, except any that an order of spins or orbitals brings, so the crystal may be unstable against one.", "The values with spin–orbit coupling rest on a further run, with no atom moved. All the others leave it out. In our tests on six compounds, our DFT code and VASP differed by 0.01 eV per atom on average in the coupling's effect on the formation energy.", "The hull is built from a list of measured and predicted phases of these elements, in the same method. Most of those were relaxed by a learned potential and then loosely by DFT, which in a few left the potential's cell as it was.", "The states at the Fermi level are averaged over about 0.1 eV.", "A label such as Na1 counts that element's sites, in the structure's order.", "Our list of phases has no other structure of this formula, so none was compared."], "values": {"formation_energy_eV_per_atom": -0.238, "energy_above_hull_meV_per_atom": 11, "cohesive_energy_eV_per_atom": 1.87, "band_gap_eV": 0.0, "states_at_fermi_level_per_eV_per_atom": 0.32, "unenhanced_sommerfeld_coefficient_mJ_per_K2_per_mol_of_atoms": 0.76, "density_g_per_cm3": 6.43, "volume_Å3_per_atom": 25.43, "magnetic_order": "none", "formation_energy_with_spin_orbit_eV_per_atom": -0.255, "band_gap_with_spin_orbit_eV": 0.0, "states_at_fermi_level_with_spin_orbit_per_eV_per_atom": 0.32, "dimensions_of_bonding": 3, "is_polar": true, "nearest_neighbours_Å": {"Hg–In": 2.88, "In–In": 2.92, "Na–In": 3.32, "Na–Hg": 3.33}, "neighbours": {"Na1": "2 Hg at 3.33 Å, 10 In (4 at 3.37, 4 at 3.41 and 2 at 3.48 Å) and 2 Na at 3.48 Å", "Na2": "8 In (2 at 3.32, 4 at 3.40 and 2 at 3.44 Å), 4 Hg at 3.36 Å and 2 Na at 3.48 Å", "Hg": "3 In at 2.88 Å, 6 Na (2 at 3.33 and 4 at 3.36 Å) and 2 Hg at 3.48 Å", "In1": "1 Hg at 2.88 Å, 4 In (2 at 2.92 and 2 at 3.48 Å) and 6 Na (4 at 3.40 and 2 at 3.48 Å)", "In2": "2 Hg at 2.88 Å, 3 In (1 at 2.93 and 2 at 3.48 Å) and 6 Na (2 at 3.32 and 4 at 3.37 Å)", "In3": "5 In (2 at 2.92, 1 at 2.93 and 2 at 3.48 Å) and 6 Na (4 at 3.41 and 2 at 3.44 Å)"}, "lowest_mixture_of_other_formulas": [{"formula": "NaIn2", "space_group": "Imma", "share_of_atoms": 0.5, "formation_energy_eV_per_atom": -0.238, "structure_is_from": "Alexandria"}, {"formula": "NaHgIn", "space_group": "P-6m2", "share_of_atoms": 0.5, "formation_energy_eV_per_atom": -0.26, "structure_is_from": "OQMD"}], "energy_above_that_mixture_meV_per_atom": 11}, "structure": {"cell": {"a": 3.484, "b": 5.019, "c": 8.725}, "sites": [["Na", "1a", 0, 0, 0], ["Na", "1b", 0, 0.5, 0.4852], ["Hg", "1c", 0.5, 0, 0.3248], ["In", "1c", 0.5, 0, 0.655], ["In", "1d", 0.5, 0.5, 0.1619], ["In", "1d", 0.5, 0.5, 0.8257]], "relaxed_in": "r²SCAN", "before_relaxation": {"source": "a calculated one from the Alexandria database", "space_group": "Pmm2", "cell": {"a": 3.479, "b": 5.194, "c": 8.763}, "sites": [["Na", "1a", 0, 0, 0], ["Na", "1b", 0, 0.5, 0.4854], ["Hg", "1c", 0.5, 0, 0.323], ["In", "1c", 0.5, 0, 0.658], ["In", "1d", 0.5, 0.5, 0.1613], ["In", "1d", 0.5, 0.5, 0.8234]]}}, "notes_on_the_results": {"notes": ["The formation energy is relative to bcc Na, solid Hg and tetragonal In.", "The relaxed crystal is itself among the listed phases, one from Alexandria.", "No moments survive from a start with parallel spins."]}, "run_times": {"relaxation_and_ground_state": ["The learned potential PET-MAD, first guess at the structure, which DFT may not use (6 atoms): 20 s on 4 vCPUs (Intel Xeon).", "Our DFT code, r²SCAN single point, 4 runs (6 atoms): from 8 s (210 k-points, light settings) to 30 s (560 k-points) on 4 vCPUs (Intel Xeon), summing to 83 s.", "Our DFT code, r²SCAN relaxation (6 atoms, 240 k-points, 6 steps): 37 s on 4 vCPUs (Intel Xeon).", "Our DFT code, r²SCAN relaxation (6 atoms, 560 k-points, 5 steps): 19 s on 16 vCPUs (Intel Xeon).", "Our DFT code, r²SCAN single point with band energies (6 atoms, 288 k-points, bands at 269 k-points): 13 s on 16 vCPUs (Intel Xeon).", "Our DFT code, r²SCAN single point with density of states (6 atoms, 162 k-points, 1,296-point k-mesh for the density of states): 36 s on 4 vCPUs (Intel Xeon).", "Our DFT code, r²SCAN+SOC single point with density of states (6 atoms, 162 k-points, 1,296-point k-mesh for the density of states): 32 s on 16 vCPUs (Intel Xeon).", "Together these used 29 vCPU-minutes."]}}